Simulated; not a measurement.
{"formula": "Mg4Ta2O9", "space_group": "P-3c1", "property": "Seebeck coefficient against doping and temperature", "of": {"carriers": "electrons"}, "method": {"name": "Boltzmann equation at a constant relaxation time, on r²SCAN's bands with spin–orbit coupling", "program": "The DFT code and BoltzTraP2 26.3.1", "known_error": "In our only tests with gaps over 1 eV in r²SCAN, on three oxides and TiCoSb, whose gaps reach 2.2 eV, it fell short of all 14 measured coefficients, typically by a third. Our checks add no k-points between the lines that a note describes, so a value can occasionally be off by several times what they show, above all where many bands cross near an edge, as in a supercell."}, "notes": ["Each mass is that of one parabolic band with as many electrons and the same conductivity or Seebeck coefficient.", "The values without an axis are for grains of all orientations side by side.", "While one sign of carrier conducts, the coefficient depends on how the relaxation time changes with energy, and not on its length. The second set of values has scattering in proportion to the density of states, which in doped crystals missed measurements by more, nearly always falling short, and sometimes had the wrong sign.", "The highest power factor is sought among the dopings of 10¹⁷ to 10²¹ per cm³ that give the coefficient the carriers' own sign, and leave the Fermi level within 0.5 eV of the gap.", "Doping only moves the Fermi level in the static crystal's bands, which is crude at 10²¹ per cm³. Phonon drag and polarons are left out, and whether the crystal can be so doped or so heated isn't calculated.", "The remaining notes are on the crystal's structure and ground state.", "In a wide-gap oxide of Ti, V, Nb, Ta, Mo or W, the gap in r²SCAN is typically 0 to 15% below the measured edge of absorption, by our tests."], "values": {"net_doping_per_cm3": [1e+18, 1e+19, 1e+20, 1e+21], "seebeck_coefficient_microvolt_per_K": {"300 K": [-543, -347, null, null], "600 K": [-649, -451, -260, null], "900 K": [-718, -520, -325, null]}, "seebeck_coefficient_with_scattering_by_density_of_states_microvolt_per_K": {"300 K": [-484, -288, null, 4], "600 K": [-576, -378, null, -24], "900 K": [-638, -440, -244, -65]}, "seebeck_coefficient_by_axis_microvolt_per_K": {"a": {"300 K": [null, null, null, null], "600 K": [null, null, null, null], "900 K": [null, null, null, null]}, "c": {"300 K": [null, null, null, null], "600 K": [null, null, null, null], "900 K": [null, null, null, null]}}, "conductivity_over_relaxation_time_1e18_per_ohm_m_s": {"300 K": [null, null, null, null], "600 K": [null, null, null, null], "900 K": [null, null, null, null]}, "conductivity_over_relaxation_time_by_axis_1e18_per_ohm_m_s": {"a": {"300 K": [null, null, null, null], "600 K": [null, null, null, null], "900 K": [null, null, null, null]}, "c": {"300 K": [null, null, null, null], "600 K": [null, null, null, null], "900 K": [null, null, null, null]}}, "fermi_level_above_the_conduction_band_bottom_eV": {"300 K": [-0.1, -0.04, 0.04, 0.18], "600 K": [-0.26, -0.14, -0.02, 0.15], "900 K": [-0.47, -0.29, -0.11, 0.1]}, "conductivity_mass_in_electron_masses": {"300 K": [null, null, null, null], "600 K": [null, null, null, null], "900 K": [null, null, null, null]}, "seebeck_mass_in_electron_masses": {"300 K": [null, null, null, null], "600 K": [1.7, 1.7, 1.7, null], "900 K": [1.9, 1.9, 1.9, null]}, "highest_power_factor_over_relaxation_time_1e10_W_per_m_K2_s": {"300 K": null, "600 K": null, "900 K": null}, "doping_at_that_power_factor_per_cm3": {"300 K": null, "600 K": null, "900 K": null}, "seebeck_coefficient_at_that_power_factor_microvolt_per_K": {"300 K": null, "600 K": null, "900 K": null}, "gap_of_these_bands_eV": 4.79}, "structure": {"cell": {"a": 5.156, "c": 14.03}, "sites": [["Mg", "4d", "1/3", "2/3", 0.0162], ["Mg", "4d", "1/3", "2/3", 0.3094], ["Ta", "4c", 0, 0, 0.1426], ["O", "6f", 0.2885, 0, 0.25], ["O", "12g", 0.0287, 0.3467, 0.9153]], "relaxed_in": "r²SCAN", "starting_structure": "a measured one from the Crystallography Open Database"}, "ground_state": {"method": "r²SCAN", "program": "dft", "energy_above_hull_meV_per_atom": 0, "magnetic_order": "none"}, "notes_on_the_results": {"notes": ["The bands have a gap of 4.79 eV, against a gap of 4.85 eV without spin–orbit coupling.", "The sums count the calculated bands' states within 1.2 eV of the band edges, with BoltzTraP2's limit on the Fermi function's argument (fd._FD_XMAX) set to 60. For the second set, our script finds the mean squared velocity at each energy in bins of 0.005 meV, on up to eight randomly shifted k-meshes.", "BoltzTraP2 interpolated the bands from 483 k-points that symmetry leaves distinct, and misses further points near the edges by about 1 meV. The crystal's lattice planes lie up to 14.0 Å apart, so each k-point near a band edge was put on a line of 16 across the zone, at right angles to those planes. As a check, the sums were repeated with lines of half as many, and with a Fourier series that is smoother from one line to the next, each time with other random shifts. That changes the given tables of Seebeck coefficients and conductivities by 5% or less, with a coefficient's size taken as at least 86 μV/K and at most 500. Any that it changes by over 5%, or doesn't give, is null, as is an axis's coefficient wherever its conductivity is. So is any mass or power factor that rests on one, or itself changes by over 10%, or whose best doping isn't settled."]}, "run_times": {"this_property": ["r²SCAN+SOC single point with band energies, 6 runs (30 atoms, 36 k-points): from 17 s (bands at 11 k-points) to 3.8 min (bands at 147 k-points) on 16 vCPUs, summing to 12 min.", "BoltzTraP2, band interpolation and Boltzmann transport, 3 runs (30 atoms, 30 bands): from 63 s (247 irreducible k-points) to 81 s (483 irreducible k-points) on 4 vCPUs (Intel Xeon), summing to 3.6 min.", "Together these used 3.4 vCPU-hours."]}}